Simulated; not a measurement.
{"formula": "La3PO3", "space_group": "C2/m", "property": "orbital make-up of the electronic states", "method": {"name": "r²SCAN, with Löwdin's projections of the states", "program": "our DFT code", "known_error": "In our tests on 61 crystals, our DFT code and VASP agreed within 0.05 eV on a centre and 1 point on a share nine times in ten, but another choice of orbitals often changes a share by 10 to 60% of itself, and typically moves a centre by 0.1 eV, or by 0.3 for an early metal's d and 0.7 for a metal's p."}, "notes": ["Our DFT code projects the states on free atoms' orbitals, made orthogonal by Löwdin's method, and our own script averages over energy, so counts and shares are approximate.", "A shell's centre is the mean energy of the middle 80% of its filled states, over all its element's atoms, and its marks are the means around their 10% and 90% points. Its count includes its share of the bonds, so a formally empty shell has one too.", "What a shell has below the lowest energy that is counted, as in the 2s bands of N, O and F, is left out, so its count can be short.", "Energies are from the valence-band top, and states are counted down to −12 eV. A shell may have gaps between its marks, so its centre is a mean and needn't be a level. Weight in a distant band can pull a mark far out, and the centre too.", "The shares of the highest filled and the lowest empty state are means over any states that are degenerate with them. Those within 0.3 eV can differ, since a flatter band nearby can outweigh that state.", "The rest of the states lies in shells that aren't named, such as most elements' outer s, or in no orbital, as between the atoms. Most metals' empty p shells aren't projected on, so their neighbours' counts and shares take in part of that weight.", "The d shell of La is wide enough to take in part of the neighbours' states, so its weight in the filled states can be too high.", "The f shell of La is empty in the free atom, so its count is mixed in from other states, and its weight in the filled states depends much on the projection.", "r²SCAN puts the empty f levels of La too low, so their share of the lowest empty states can be too high.", "The remaining notes are on the crystal's structure and ground state.", "The gap in r²SCAN is typically 20 to 30% too narrow, by our tests."], "values": {"filled_shells": {"La 5d": {"electrons_per_atom": 1.3, "centre_eV": -3.65, "lower_mark_eV": -5.8, "upper_mark_eV": -1.1}, "La 4f": {"electrons_per_atom": 0.2, "centre_eV": -2.94, "lower_mark_eV": -4.5, "upper_mark_eV": -0.8}, "P 3p": {"electrons_per_atom": 4.0, "centre_eV": -1.23, "lower_mark_eV": -2.0, "upper_mark_eV": -0.6}, "O 2p": {"electrons_per_atom": 4.7, "centre_eV": -3.99, "lower_mark_eV": -4.7, "upper_mark_eV": -3.1}}, "shares_within_0.3_eV_of_the_valence_band_top_percent": {"P 3p": 69, "La 5d": 17, "La 4f": 7, "O 2p": 4, "the rest": 3}, "shares_within_0.3_eV_of_the_conduction_band_bottom_percent": {"La 5d": 66, "La 4f": 21, "O 2p": 6, "P 3p": 1, "the rest": 6}, "shares_of_the_highest_filled_state_percent": {"P 3p": 72, "La 5d": 12, "La 4f": 9, "O 2p": 5, "the rest": 2}, "shares_of_the_lowest_empty_state_percent": {"La 5d": 65, "La 4f": 21, "O 2p": 5, "the rest": 8}}, "structure": {"cell": {"a": 13.786, "b": 3.959, "c": 12.097, "beta": 118.63}, "sites": [["La", "4i", 0.1164, 0, 0.4542], ["La", "4i", 0.1286, 0, 0.8807], ["La", "4i", 0.3435, 0, 0.7921], ["P", "4i", 0.3707, 0, 0.3172], ["O", "4i", 0.0634, 0, 0.2097], ["O", "4i", 0.3126, 0, 0.5864], ["O", "4i", 0.3391, 0, 0.9923]], "relaxed_in": "r²SCAN", "starting_structure": "a calculated one from the Open Quantum Materials Database"}, "ground_state": {"method": "r²SCAN", "program": "our DFT code", "energy_above_hull_meV_per_atom": 50, "magnetic_order": "none"}, "run_times": {"this_property": ["Our DFT code, r²SCAN single point with density of states (14 atoms, 7×7×7 k-mesh, 15×15×15 k-mesh for the density of states): 2.1 min on 16 vCPUs (AMD EPYC)."]}}